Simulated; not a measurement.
{"formula": "Tl3YU2Te6", "space_group": "C2/m", "property": "electric field gradients and quadrupole couplings", "method": {"name": "r²SCAN+rVV10", "program": "dft", "known_error": "In our tests on 74 crystals, none a known magnet or with a U, 83 quadrupole couplings lay typically 10% from the measured ones, but small ones can be far off, and in four salts with nearly degenerate d orbitals Fe's Mössbauer splittings were mostly 1.6 to 3 times too large."}, "notes": ["The gradients are for atoms at rest. Vzz is the tensor's principal value of largest size. A site's number counts its element's sites in the structure's order.", "Spin–orbit coupling is left out, which can move the gradients at and beside Tl, U and Te. In our tests it moved some heavy elements' by next to nothing, and Bi's in Bi₂Se₃ by over half.", "We haven't compared a gradient at Tl1 and Tl2 with measurement, so the known error doesn't cover it.", "The gradients are those of the magnetic state, whose order, uneven filling of the orbitals or slight distortion can give a site a gradient or an asymmetry that the structure's symmetry forbids. Where it makes a site's atoms differ, the largest is given.", "The remaining notes are on the crystal's structure and ground state.", "A partly filled 5f shell has several states in r²SCAN, and a calculation can end in one that is up to 0.1 eV per atom above the lowest, with another gap and another ranking of the magnetic orders.", "The ground state's moments on uranium are the spins alone, without the orbital moments that spin–orbit coupling brings. The real moments on uranium, and their order, may be quite different, or they may vanish.", "With moments on an open 5f shell, the gap in r²SCAN+rVV10 was typically one to two thirds of HSE06's in our tests, both without spin–orbit coupling, which may narrow them.", "With spin–orbit coupling a gap in r²SCAN+rVV10 is usually too narrow, so it needn't be nearer the real one than the gap without.", "r²SCAN+rVV10 can choose the wrong magnetic order, or give one to a crystal that really has none."], "caution": "Some of these results are doubtful; see the notes after them.", "structure": {"cell": {"a": 7.766, "b": 13.433, "c": 8.509, "beta": 107.69}, "sites": [["Tl", "2a", 0, 0, 0], ["Tl", "4g", 0, 0.3308, 0], ["Y", "2d", 0, 0.5, 0.5], ["U", "4h", 0, 0.166, 0.5], ["Te", "4i", 0.2472, 0, 0.7215], ["Te", "8j", 0.2363, 0.3364, 0.7191]], "relaxed_in": "r²SCAN+rVV10", "starting_structure": "a calculated one from the Alexandria database"}, "values": {"sites": {"Tl1": {"Vzz_1e21_V_per_m2": -3.01, "asymmetry": 0.62}, "Tl2": {"Vzz_1e21_V_per_m2": -2.4, "asymmetry": 0.05}, "Y": {"Vzz_1e21_V_per_m2": -0.45, "asymmetry": 0.8}, "U": {"Vzz_1e21_V_per_m2": null}, "Te1": {"Vzz_1e21_V_per_m2": 4.56, "asymmetry": 0.54, "Vzz_axis": "along c"}, "Te2": {"Vzz_1e21_V_per_m2": 4.51, "asymmetry": 0.49}}}, "ground_state": {"method": "r²SCAN+rVV10", "program": "dft", "energy_above_hull_meV_per_atom": 3, "magnetic_order": "antiferromagnetic"}, "notes_on_the_results": {"notes": ["In 10²¹ V/m², Vzz comes out as +1.26 (asymmetry 0.44) at U. That isn't given as a value, since the f shell may be partly filled, and this calculation can't be relied on for which of its orbitals are filled.", "By Löwdin's projections, Te1's p orbital along the axis of Vzz holds 1.48 electrons, and the two across it 1.50 each on average; Te2's p orbital along the axis of Vzz holds 1.48 electrons, and the two across it 1.50 each on average. These counts move charge from anions to cations, so they compare only between sites with like neighbours, and to about 0.03 electron. In our tests an imbalance of under 0.2 electron followed the gradient poorly.", "Where the asymmetry is near 1, Vzz's sign and axis say little.", "The remaining notes are on the crystal's structure and ground state.", "The ground state's band edges weren't searched for again with spin–orbit coupling, so its gap with that may be too wide."]}, "run_times": {"this_property": ["r²SCAN+rVV10 single point with electric field gradients, with its SCF unconverged (24 atoms, 64 k-points, spin-polarised): 6.7 min on 16 vCPUs (AMD EPYC).", "r²SCAN+rVV10 single point with electric field gradients (24 atoms, 64 k-points, spin-polarised): 25 min on 32 vCPUs (Intel Xeon).", "r²SCAN+rVV10 single point, with its SCF unconverged (24 atoms, 64 k-points, spin-polarised): 12 min on 16 vCPUs (Intel Xeon).", "r²SCAN+rVV10 single point (24 atoms, 64 k-points, spin-polarised): 23 min on 32 vCPUs (Intel Xeon).", "Together these used 31 vCPU-hours."]}}